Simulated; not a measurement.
{"fragment": "CoCp(CO)2", "formula": "CoC7H5O2", "covered_by": "N(CH3)2*, 4 in the cell, or 2.7 a nm²", "abbreviations": {"Cp": "cyclopentadienyl, C5H5"}, "face": "CoSi₂(111)", "about": "Part of a network of reactions for the thermal atomic layer deposition of CoSi2 on itself. The slab was cut from the crystal at rev-vdW-DF2's lattice (a = 5.349 Å), and is 10.7 Å thick, with its lowest 50% of atoms held and Si outermost. In rev-vdW-DF2 it had the lowest surface energy of 18 endings of 9 low-index faces that aren't polar, each in its smallest cell, at chemical potentials midway between those of the film's equilibria with its two neighbouring solids. In rev-vdW-DF2's tests of this slab with Cl, CO and an adatom, a finer k-mesh than the energies' moved an energy of adsorption by up to 0.02 eV (1.6%), a wider cell (where the site was the same) by 0.01 eV (1.2%), and more held layers by 0.09 eV (7.5%), where the percentages are of those energies' mean size.", "method": "Plane-wave PAW DFT in our DFT code. rev-vdW-DF2 made the structures and vibrations, from starts that learned potentials proposed, and r²SCAN+rVV10, optB88-vdW and RPBE are single points on those structures. optB88-vdW is close kin to rev-vdW-DF2, so their agreement shows little. RPBE has no dispersion, so it binds large fragments too weakly, to the slab and to each other. A star marks what is adsorbed. Energies are electronic, with no zero-point energy unless they say so. PET-MAD ran with D3 dispersion. The slab is Co48Si96, with its lowest 72 atoms held, in a cell of 1.49 nm² by 30 Å, with a dipole correction. Its k-mesh is 2×2 shifted for structures and 3×3 shifted for energies, which are extrapolated from a Gaussian smearing of 0.2 eV. Each energy had a search for lower electronic states. rev-vdW-DF2's also tested for a magnet, and the other methods have spin only where it found one. In a bond or a structure the slab's atoms are marked (s) and the layer's (l), and z is from the slab's highest atom under the layer alone. Atoms count as bonded within 1.22 times the sum of their covalent radii plus 0.1 Å, and hollows of different stacking aren't told apart. Wavenumbers are with the slab held still, so by the reduced mass the stretch of a bond to one of its atoms is too low, by up to about half where that atom is much the lighter. The layer is held still too, so the stretch of a heavy atom's bond to one of its light atoms can be several times too low. The layer's copies are spectators, and whatever the equation names is added to them. Every structure has that same count, which stay whole on the slab but are arranged anew, and its energy is taken against the layer alone, as its own search arranged it, which needn't be the lowest way. What is added can squeeze the spectators into the rest of a small cell, which can cost more than on a wide face at this coverage. Only a metal atom that is added, bare or in a complex, may bond to spectators, and not if one of its ligands is their like. Any other bond to one counts as another species, and so as another step. Whether such a layer would form, or last at a process's temperature, isn't tested here.", "the_layer_alone_in_rev-vdW-DF2": {"copies_by_their_bonds": {"N to 1 Co and 1 Si": 4}}, "known_errors": ["Against 9 binding energies of H, O and small molecules on Ru, Rh and Ir, derived from measurements, the mean absolute error was 0.33 eV (29% of the mean size) in rev-vdW-DF2, 0.49 (43%) in r²SCAN+rVV10, 0.33 (29%) in optB88-vdW and 0.29 (25%) in RPBE. In rev-vdW-DF2, all of them were too strong. RPBE's error is mostly that of NH₃ and two alkanes, which it binds too weakly or not at all. In rev-vdW-DF2, 7 differences between them of over 0.2 eV (0.61 on average) were 25% off, and 100% had the right sign. So rev-vdW-DF2 missed our pass mark (0.2 eV and 25%, with differences under 50% off and 85% right in sign). Trends between faces are barely tested. No measured case had a halogen, a precursor or a large ligand, or was on Mo or a compound.", "In all 26 whole reactions that were checked against tabulated enthalpies (of metal halides, carbonyls and RuO₄), all four methods put the way from the gaseous precursor to the film too far uphill, by a mean 1.6 to 1.9 eV a molecule (47% to 57% of the mean size). Their spread doesn't show this error, and how it's shared among the steps is unknown.", "That check is of clean faces. Among spectators only two values were checked, water's binding among O on Ru and CO's barrier to burning among O on Rh (with 0.44 of a layer, against the measured 0.5), and the mean absolute error was 0.18 eV (20% of the mean size) in rev-vdW-DF2, 0.33 (37%) in r²SCAN+rVV10, 0.18 (21%) in optB88-vdW and 0.27 (30%) in RPBE. These are too few for a pass.", "A lower arrangement may exist. A fragment that is no step's reactant has seldom had such a start.", "Of 161 random states and tops on covered faces, a search twice as long from another seed found one lower by over 0.1 eV for 29 (18%), by 1.12 eV at most, and only a higher one for 25. It found one for 1 of the 2 that had none.", "In 14 random cases with no spin in the narrower cells, VASP's r²SCAN+rVV10 gave the saddles' heights over their two ends within 0.008 eV of this program's on average (1.0% of their mean size), and 0.04 eV at worst."], "search": "The learned potential PET-MAD relaxed 56 starts, and then 32 changes to the lowest. The starts brought the free molecule down onto the layer or into a hole in it, or took its poses from the clean face, so a lower form may lie behind a barrier. Another learned potential relaxed the lowest again. DFT relaxed 5 of the proposed structures.", "reaction": "CoCp(CO)2(g) → CoCp(CO)2*", "its_energy_eV": {"covered": {"rev-vdW-DF2": -1.21, "r²SCAN+rVV10": -1.46, "optB88-vdW": -1.32, "RPBE": 0.66, "range": "2.12 eV, 182% of their mean size (0.25 eV without RPBE)", "signs": "differ, but only by RPBE's"}, "clean": {"rev-vdW-DF2": -1.32, "r²SCAN+rVV10": -1.62, "optB88-vdW": -1.33, "RPBE": 0.05}}, "rise_from_the_clean_face_eV": {"rev-vdW-DF2": 0.11, "r²SCAN+rVV10": 0.16, "optB88-vdW": 0.0, "RPBE": 0.61, "range": "0.61 eV, 277% of their mean size (0.16 eV without RPBE)", "signs": "too near zero to tell"}, "entrance": "PET-MAD pressed the molecule through the layer onto the slab and lifted it off in several ways, and DFT relaxed only the highest point of the lowest one or two, with the height of its centre held and springs that keep its bonds from stretching far, which can raise it. A point whose layer then moved by over 0.8 Å is passed over, so the easiest way in may be lower. It lay 5.0 Å from the slab, and at -0.17 eV against the free molecule in rev-vdW-DF2. So no clear barrier over the gas was seen, but the potential may hide one further in.", "in_rev-vdW-DF2": {"bonded": "Co to 1 Co and 1 Si; C to 1 Co", "bonded_on_the_clean_face": "Co to 1 Co and 1 Si; C to 1 Co", "bonds_to_the_slab_Å": {"Co1–Si(s)": [2.4], "Co1–Co(s)": [2.67], "C12–Co(s)": [1.82]}, "own_bonds_Å": {"Co1–C2": 2.12, "Co1–C4": 2.16, "C2–C4": 1.43, "Co1–C6": 2.13, "C4–C6": 1.41, "Co1–C8": 2.1, "C6–C8": 1.45, "Co1–C10": 2.12, "C2–C10": 1.43, "C8–C10": 1.42, "Co1–C12": 2.04, "C12–O13": 1.2, "Co1–C14": 1.72, "C14–O15": 1.16}, "bader_charge_e": -0.43, "bader_charges_e": {"Co1": 0.51, "C2": -0.14, "C4": -0.08, "C6": -0.1, "C8": -0.1, "C10": -0.1, "C12": 0.63, "O13": -1.15, "C14": 0.92, "O15": -1.15}, "work_function_eV": {"the_layer_alone": 3.52, "with_it": 3.38}, "wavenumbers_cm-1": "46 62 68 72 96 110 123 152 166 233 302 327 343 378 420 459 498 527 563 567 579 802 813 817 821 833 893 901 983 1010 1041 1048 1116 1243 1338 1342 1402 1424 1704 1950 3084 3127 3138 3144 3155", "to_the_nearest_spectators_Å": ["H11–H(l) 2.45", "H3–H(l) 2.68", "O15–H(l) 2.70"], "structure_Å": "Co1 0.00 0.00 2.21; C2 -1.63 -1.27 2.69; H3 -2.42 -1.51 1.98; C4 -1.65 -0.16 3.59; H5 -2.43 0.59 3.67; C6 -0.41 -0.14 4.29; H7 -0.09 0.60 5.01; C8 0.36 -1.28 3.84; H9 1.37 -1.53 4.17; C10 -0.40 -1.98 2.87; H11 -0.09 -2.86 2.31; C12 -0.90 1.70 1.52; O13 -1.33 2.54 2.26; C14 1.49 0.84 2.42; O15 2.46 1.36 2.79; Co(s) -0.63 1.06 -0.16; Si(s) 0.55 -0.94 0.07; H(l) -1.77 -4.50 1.62; H(l) -4.00 -3.53 2.77; H(l) 4.96 0.35 2.74"}, "run_times": ["a search for a fragment's layers with the learned potential PET-MAD (234 atoms): 5,157 s on 16 vCPUs (AMD EPYC).", "anneals by molecular dynamics, and relaxations with a learned potential, and not DFT (180 atoms): 103 s on one shared H100.", "relaxations with a learned potential, and not DFT, 2 runs (180 to 195 atoms): 1 s each on one shared H100.", "rev-vdW-DF2 relaxation of a slab in our DFT code, 10 runs (180 to 195 atoms): 101 to 1,097 s each on 16 vCPUs (AMD EPYC, Intel Xeon).", "rev-vdW-DF2 single point on a slab in our DFT code, with a search for lower electronic states, 5 runs (180 to 195 atoms): 55 to 1,088 s each on 16 vCPUs (AMD EPYC, Intel Xeon).", "a search for a fragment's poses with the learned potential PET-MAD (159 atoms): 2,742 s on 16 vCPUs (AMD EPYC).", "a search for a fragment's poses among spectators with the learned potential PET-MAD (195 atoms): 1,875 s on 16 vCPUs (AMD EPYC).", "r²SCAN+rVV10 single point on a slab in our DFT code, with a search for lower electronic states, 4 runs (180 to 195 atoms): 347 to 1,222 s each on 16 vCPUs (AMD EPYC, Intel Xeon).", "optB88-vdW single point on a slab in our DFT code, with a search for lower electronic states, 4 runs (180 to 195 atoms): 115 to 317 s each on 16 vCPUs (AMD EPYC, Intel Xeon).", "RPBE single point on a slab in our DFT code, with a search for lower electronic states, 4 runs (180 to 195 atoms): 76 to 138 s each on 16 vCPUs (AMD EPYC, Intel Xeon).", "a run of our DFT code that needed more memory, 3 runs (180 to 195 atoms): 298 to 1,197 s each on 16 vCPUs (AMD EPYC, Intel Xeon).", "rev-vdW-DF2 single point on a slab in our DFT code, with a search for lower electronic states, 3 runs (180 to 195 atoms): 383 to 1,080 s each on 32 vCPUs (AMD EPYC, Intel Xeon).", "rev-vdW-DF2 force constants of an adsorbate by finite differences in our DFT code, 3 runs (195 atoms): 926 to 2,524 s each on 16 vCPUs (AMD EPYC, Intel Xeon).", "rev-vdW-DF2 relaxation with a molecule's height held in our DFT code, with the learned potential PET-MAD choosing the steps, 2 runs (195 atoms): 434 to 1,201 s each on 16 vCPUs (AMD EPYC, Intel Xeon)."]}